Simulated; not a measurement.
{"formula": "Co2NbSe3", "space_group": "P2_1/m", "property": "relaxed structure and formation energy", "method": {"name": "r²SCAN+rVV10", "program": "dft", "known_error": "On layered crystals in our tests, it missed measured formation enthalpies by 0.08 eV per atom and volumes by 1.9% on average. Its competing phases and elements may have used any of our builds. Put on one zero, their energies agreed within 0.13 meV per atom in nine of ten, but about one magnetic run in fifty ended in another state."}, "notes": ["A learned potential took the relaxation's first steps, and DFT finished it. No distortion of lower symmetry was looked for, except any that an order of spins or orbitals brings, so the crystal may be unstable against one.", "The hull is built from a list of measured and predicted phases of these elements, in the same method. Most of those were relaxed by a learned potential and then loosely by DFT, which in a few left the potential's cell as it was.", "In our tests the cohesive energies of 22 transition metals missed by 0.4 eV per atom on average, and a compound carries its elements' errors in proportion.", "A label such as Co1 counts that element's sites, in the structure's order.", "The formation energy is relative to ferromagnetic fcc Co (lower in r²SCAN+rVV10 than its usual form), bcc Nb and trigonal Se.", "Our list of phases has no other structure of this formula, so none was compared.", "r²SCAN+rVV10 can give a metal moments that are too large, or that the real one lacks, and can choose the wrong order.", "r²SCAN puts the magnetic metals Cr, Fe and Co too low in energy beside many of their compounds, so this crystal's energy above the hull may be too high."], "caution": "Some of these results are doubtful; see the notes after them.", "structure": {"cell": {"a": 6.967, "b": 3.623, "c": 9.639, "beta": 102.9}, "sites": [["Co", "2e", 0.0446, 0.25, 0.4282], ["Co", "2e", 0.6112, 0.25, 0.0844], ["Nb", "2e", 0.2089, 0.25, 0.7004], ["Se", "2e", 0.5657, 0.25, 0.8288], ["Se", "2e", 0.7278, 0.25, 0.4954], ["Se", "2e", 0.9612, 0.25, 0.1715]], "relaxed_in": "r²SCAN+rVV10", "before_relaxation": {"source": "a calculated one from the Alexandria database", "space_group": "P2_1/m", "cell": {"a": 7.437, "b": 3.593, "c": 10.034, "beta": 107.93}, "sites": [["Co", "2e", 0.0386, 0.25, 0.429], ["Co", "2e", 0.5861, 0.25, 0.0855], ["Nb", "2e", 0.2231, 0.25, 0.7025], ["Se", "2e", 0.5736, 0.25, 0.8435], ["Se", "2e", 0.7431, 0.25, 0.4962], ["Se", "2e", 0.9283, 0.25, 0.1758]]}}, "values": {"formation_energy_eV_per_atom": -0.535, "energy_above_hull_meV_per_atom": 91, "cohesive_energy_eV_per_atom": 4.68, "band_gap_eV": 0.0, "states_at_fermi_level_per_eV_per_atom": 0.04, "unenhanced_sommerfeld_coefficient_mJ_per_K2_per_mol_of_atoms": 0.1, "density_g_per_cm3": 6.27, "volume_Å3_per_atom": 19.76, "magnetic_order": "antiferromagnetic", "kind_of_order_is_decided_in_this_method": false, "net_moment_μB_per_formula_unit": 0.0, "dimensions_of_bonding": 2, "is_polar": false, "nearest_neighbours_Å": {"Co–Se": 2.39, "Nb–Se": 2.52}, "neighbours": {"Co1": "4 Se (3 at 2.41 and 1 at 2.44 Å), 2 Co at 2.44 Å and 3 Nb (1 at 2.62 and 2 at 2.64 Å) [CoSe₄ tetrahedron, angles 97 to 119°]", "Co2": "4 Se (1 at 2.39, 1 at 2.41 and 2 at 2.44 Å), 2 Co at 2.68 Å and 2 Nb at 2.83 Å [CoSe₄ tetrahedron, angles 96 to 116°]", "Nb": "5 Se (1 at 2.52, 2 at 2.62 and 2 at 2.72 Å) and 5 Co (1 at 2.62, 2 at 2.64 and 2 at 2.83 Å) [1 more Se at 3.49 Å]", "Se1": "3 Co (1 at 2.41 and 2 at 2.44 Å) and 1 Nb at 2.52 Å", "Se2": "3 Co (2 at 2.41 and 1 at 2.44 Å) and 2 Nb at 2.72 Å", "Se3": "2 Co at 2.39 and 2.41 Å and 2 Nb at 2.62 Å"}, "shortest_distances_of_other_pairs_Å": {"Nb–Nb": 3.62}, "lowest_mixture_of_other_formulas": [{"formula": "CoNb4Se8", "space_group": "P6_3/mmc", "share_of_atoms": 0.542, "formation_energy_eV_per_atom": -0.971, "structure_is_from": "the Materials Project"}, {"formula": "Co3Se4", "space_group": "Fd-3m", "share_of_atoms": 0.292, "formation_energy_eV_per_atom": -0.346, "structure_is_from": "the Materials Project"}, {"formula": "Co", "share_of_atoms": 0.167}], "energy_above_that_mixture_meV_per_atom": 91}, "notes_on_the_results": {"notes": ["The states at the Fermi level are averaged over about 0.1 eV. Its bands overlap so little that this average may be what gives it most of them, so they and the Sommerfeld coefficient are only rough.", "Through its 4 Se, Co1 shares edges with 2 Co and 3 Nb, and corners with 3 Co (Co–Se–Co 97 to 111°) and 2 Nb. Through its 4 Se, Co2 shares edges with 2 Co and 2 Nb, and corners with 3 Co (Co–Se–Co 96 to 111°) and 1 Nb. Through its 5 Se, Nb shares edges with 5 Co and 2 Nb, and corners with 3 Co.", "The strongest bonds, judged by their lengths, form layers, and the shortest contact between those is Se–Se at 3.64 Å.", "The magnetic order is undecided, since the lowest states are too close to rank with confidence.", "Against the structure on which the magnetic orders were first compared, the lowest one's relaxation strains the crystal by up to 1.7% and shifts atoms by up to 0.15 Å.", "Any gap is under 0.05 eV, as the valence and conduction bands touch or nearly do. They are at most 0.02 eV apart.", "Its bands, in r²SCAN+rVV10, touch or overlap only slightly, and that functional can close a real gap."]}, "run_times": {"relaxation_and_ground_state": ["The learned potential PET-OMat, first guess at the structure, which DFT may not use (12 atoms): 10 s on 4 vCPUs (AMD EPYC).", "r²SCAN+rVV10 single point (12 atoms, 48 k-points, spin-polarised): 19 s on 4 vCPUs (AMD EPYC).", "r²SCAN+rVV10 single point, 39 runs (light settings): from 7 s (12 atoms, 140 k-points) to 50 s (12 atoms, 140 k-points, spin-polarised) on 16 vCPUs, summing to 14 min.", "r²SCAN+rVV10 relaxation, 10 runs (spin-polarised): from 45 s (12 atoms, 168 k-points, 8 steps) to 95 s (24 atoms, 84 k-points, 7 steps) on 16 vCPUs, summing to 10 min.", "r²SCAN+rVV10 single point (12 atoms, 120 k-points, spin-polarised, light settings): 40 s on 16 vCPUs (AMD EPYC).", "r²SCAN+rVV10 single point with band energies, 3 runs (24 atoms, 196 k-points, spin-polarised): from 45 s (bands at 11 k-points) to 2.2 min (bands at 162 k-points) on 16 vCPUs (AMD EPYC), summing to 4.0 min.", "Together these used 7.7 vCPU-hours."]}}